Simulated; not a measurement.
{"formula": "Sr2NiPt3Sn4", "space_group": "P-4m2", "property": "electric field gradients and quadrupole couplings", "method": {"name": "r²SCAN", "program": "dft", "known_error": "These runs use's own PAW data, which differ from the ground state's."}, "notes": ["The gradients are for atoms at rest. Vzz is the tensor's principal value of largest size. A coupling is the size of eQVzz/h, for the isotope's tabulated quadrupole moment Q (Stone, IAEA, INDC(NDS)-0833, 2021). A site's number counts its element's sites in the structure's order.", "Spin–orbit coupling is left out, which can move the gradients at and beside Pt and Sn. In our tests it moved some heavy elements' by next to nothing, and Bi's in Bi₂Se₃ by over half."], "caution": "Some of these results are doubtful; see the notes after them.", "structure": {"cell": {"a": 4.61, "c": 10.677}, "sites": [["Sr", "2g", 0, 0.5, 0.2427], ["Ni", "1a", 0, 0, 0], ["Pt", "1b", 0.5, 0.5, 0], ["Pt", "2g", 0, 0.5, 0.631], ["Sn", "1c", 0.5, 0.5, 0.5], ["Sn", "1d", 0, 0, 0.5], ["Sn", "2g", 0, 0.5, 0.8815]], "relaxed_in": "r²SCAN", "starting_structure": "a calculated one from the Alexandria database"}, "values": {"sites": {"Sr": {"Vzz_1e21_V_per_m2": 1.65, "asymmetry": 0.33, "isotope": "87Sr", "quadrupole_coupling_size_MHz": 12.1, "highest_NQR_line_MHz": 2.01}, "Ni": {"Vzz_1e21_V_per_m2": null}, "Pt1": {"Vzz_1e21_V_per_m2": 10.6, "asymmetry": 0.0, "Vzz_axis": "along c"}, "Pt2": {"Vzz_1e21_V_per_m2": -3.81, "asymmetry": 0.13, "Vzz_axis": "along c (towards a neighbouring Sn)"}, "Sn1": {"Vzz_1e21_V_per_m2": -10.7, "asymmetry": 0.0}, "Sn2": {"Vzz_1e21_V_per_m2": -11.0, "asymmetry": 0.0}, "Sn3": {"Vzz_1e21_V_per_m2": 1.14, "asymmetry": 0.04}}}, "ground_state": {"method": "r²SCAN", "program": "dft", "energy_above_hull_meV_per_atom": 20, "magnetic_order": "none"}, "notes_on_the_results": {"notes": ["In 10²¹ V/m², Vzz comes out as +0.17 (asymmetry 0.00) at Ni. That isn't given as a value, since it changes much with the k-points.", "At Pt2, a coarser mesh of k-points changes the gradient by 7%.", "By Löwdin's projections in the DFT code, Pt1's d orbitals hold 9.12 electrons, and dxy + dx²−y² − (dxz + dyz)/2 − dz² is −0.06, with z along the axis of Vzz; Pt2's d orbitals hold 9.09 electrons, and dxy + dx²−y² − (dxz + dyz)/2 − dz² is −0.06, with z along the axis of Vzz. These counts move charge from anions to cations, so they compare only between sites with like neighbours, and to about 0.03 electron. A positive imbalance makes Vzz more positive, but uneven p orbitals, which aren't counted, often outweigh it.", "The gradient at Pt1 and Pt2 is what is left of large parts that cancel.", "At Sr, Sn1, Sn2 and Sn3, a coarser mesh of k-points may change the gradient by up to a quarter, or by 0.04 × 10²¹ V/m² where it is small.", "We haven't compared a gradient at Pt1 and Pt2 with measurement, so the known error doesn't cover it."]}, "run_times": {"this_property": ["r²SCAN single point with electric field gradients (10 atoms, 1,690 k-points): 1.7 min on 4 vCPUs (Intel Xeon).", "r²SCAN single point with electric field gradients on a coarser k-mesh as a check (10 atoms, 784 k-points): 65 s on 4 vCPUs (Intel Xeon).", "r²SCAN single point (10 atoms, 384 k-points): 48 s on 4 vCPUs (AMD EPYC).", "Together these used 14 vCPU-minutes."]}}